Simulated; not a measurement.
{"series": "Interstitial H, in a stack of amorphous HfO₂ between TiN(001) electrodes with 5.2 more O per nm², by its depth", "what_changes": "its depth", "about": "These values are gathered from the members' own records, and the series may have further members that aren't given here. A pair of members is compared in the methods that have both. The methods disagree on it if two put it in opposite orders, each by more than any stated margin, and it's otherwise too close to tell if one is within that margin. Signs are counted likewise. A percentage is null where the mean size is within the margin. Agreement between methods doesn't show that they're right.", "quantities": [{"quantity": "the formation energy at the electrode's Fermi level, with atoms from their elements, in eV", "methods_and_checks": ["Plane-wave PAW DFT, with waves that fade out about a cutoff of 510 eV and end at 561, a shifted 2×2×1 k-mesh and 0.2 eV of Gaussian smearing, extrapolated to none. The meta-GGA r²SCAN relaxed all the atoms, and so did the screened hybrid HSE06 for a defect that was put over 3.5 Å into the oxide. The other values, with the meta-GGA LAK's and the GGA PBEsol's, are single points on r²SCAN's structures. Each functional's last run had a search for lower electronic states, and a free spin unless a note says otherwise. A hybrid gives the oxide the widest gap of these, and is the least suited to the metal. Against 10 measured barriers for electrons, in stacks with stoichiometric interfaces, HSE06 was 1.34 eV off on average (42% of their size), mostly too low. That failed our check, as it did no better between like cases than predicting no change. Against 8 measured barriers for electrons, in stacks with oxidised interfaces, HSE06 was 0.80 eV off on average (25% of their size), mostly too low. That failed our check, as it did no better between like cases than predicting no change. A defect's shift of the barrier had the measured sign in 9 of 9 cases in HSE06, as a median over sites, though 7 of those medians were under 0.1 eV. No formation energy or size of a shift was checked. The members also differ in their sites' own bonding. The cell is neutral, so any charge on the defect comes from the electrodes, whose Fermi level sets it. Every value is for this cell's 8.6 × 10¹³ defects per cm², with no correction to a lone defect. Inside the oxide that density favours smaller charges, lowers a positive defect's levels and raises a negative one's. No value has vibrations or temperature. In r²SCAN this glass's bands lie about 0.3 eV higher in its middle than near its faces, which a charged defect feels, and which the given edges average out. "], "members": [{"member": "3.2 Å inside the electrode from interface 1", "HSE06": 2.33, "LAK": 2.4, "r²SCAN": 2.32, "PBEsol": 2.06}, {"member": "2.4 Å from the electrode's outer plane at interface 1", "HSE06": -0.45, "LAK": -0.29, "r²SCAN": -0.38, "PBEsol": -0.64}, {"member": "6.1 Å from the electrode's outer plane at interface 1, in the amorphous HfO₂", "note": "Its charge state is +1 in HSE06, LAK and r²SCAN. In HSE06 and r²SCAN the bonding also changed over 5 Å from the defect (5 bonds), which is particular to this model, and the bands' shifts include that dipole. Atoms there moved by up to 2.5 Å, so in another cell the energy could differ by half an eV or more. ", "HSE06": -0.42, "LAK": -0.2, "r²SCAN": -0.36}, {"member": "9.9 Å from the electrode's outer plane at interface 1, in the amorphous HfO₂", "note": "Its charge state is +1 in HSE06, LAK and r²SCAN. In HSE06 the bonding also changed over 5 Å from the defect (Ti21–O297), which is particular to this model, and the bands' shifts include that dipole.", "HSE06": -0.58, "LAK": -0.42, "r²SCAN": -0.5}], "agreement": {"margin": 0.05, "all methods": {"on_each_member's_sign": {"agree": 4, "disagree": 0}, "on_each_pair's_order": {"agree": 5, "disagree": 0, "too_close_to_tell": 1}}, "LAK against HSE06": {"on_each_member's_sign": {"agree": 4, "disagree": 0}, "on_each_pair's_order": {"agree": 5, "disagree": 0, "too_close_to_tell": 1}, "mean_difference": 0.152, "mean_absolute_difference_as_percent_of_the_mean_size": 16.1, "mean_absolute_difference_in_changes_between_members_as_percent_of_their_mean_size": 5.1}, "r²SCAN against HSE06": {"on_each_member's_sign": {"agree": 4, "disagree": 0}, "on_each_pair's_order": {"agree": 5, "disagree": 0, "too_close_to_tell": 1}, "mean_difference": 0.05, "mean_absolute_difference_as_percent_of_the_mean_size": 5.8, "mean_absolute_difference_in_changes_between_members_as_percent_of_their_mean_size": 3.2}, "PBEsol against HSE06": {"on_each_member's_sign": {"agree": 2, "disagree": 0}, "on_each_pair's_order": {"agree": 1, "disagree": 0}, "mean_difference": -0.23, "mean_absolute_difference_as_percent_of_the_mean_size": 16.5, "mean_absolute_difference_in_changes_between_members_as_percent_of_their_mean_size": 2.9}}}, {"quantity": "the shift of the electron barrier at the nearer interface, in eV", "methods_and_checks": ["Plane-wave PAW DFT, with waves that fade out about a cutoff of 510 eV and end at 561, a shifted 2×2×1 k-mesh and 0.2 eV of Gaussian smearing, extrapolated to none. The meta-GGA r²SCAN relaxed all the atoms, and so did the screened hybrid HSE06 for a defect that was put over 3.5 Å into the oxide. The other values, with the meta-GGA LAK's and the GGA PBEsol's, are single points on r²SCAN's structures. Each functional's last run had a search for lower electronic states, and a free spin unless a note says otherwise. A hybrid gives the oxide the widest gap of these, and is the least suited to the metal. Against 10 measured barriers for electrons, in stacks with stoichiometric interfaces, HSE06 was 1.34 eV off on average (42% of their size), mostly too low. That failed our check, as it did no better between like cases than predicting no change. Against 8 measured barriers for electrons, in stacks with oxidised interfaces, HSE06 was 0.80 eV off on average (25% of their size), mostly too low. That failed our check, as it did no better between like cases than predicting no change. A defect's shift of the barrier had the measured sign in 9 of 9 cases in HSE06, as a median over sites, though 7 of those medians were under 0.1 eV. No formation energy or size of a shift was checked. The members also differ in their sites' own bonding. The cell is neutral, so any charge on the defect comes from the electrodes, whose Fermi level sets it. Every value is for this cell's 8.6 × 10¹³ defects per cm², with no correction to a lone defect. Inside the oxide that density favours smaller charges, lowers a positive defect's levels and raises a negative one's. No value has vibrations or temperature. In r²SCAN this glass's bands lie about 0.3 eV higher in its middle than near its faces, which a charged defect feels, and which the given edges average out. "], "members": [{"member": "3.2 Å inside the electrode from interface 1", "HSE06": 0.0, "LAK": 0.0, "r²SCAN": 0.0, "PBEsol": 0.0}, {"member": "2.4 Å from the electrode's outer plane at interface 1", "HSE06": -0.09, "LAK": -0.08, "r²SCAN": -0.08, "PBEsol": -0.07}], "agreement": {"margin": 0.02, "all methods": {"on_each_member's_sign": {"agree": 1, "disagree": 0, "too_close_to_tell": 1}, "on_each_pair's_order": {"agree": 1, "disagree": 0}}, "LAK against HSE06": {"on_each_member's_sign": {"agree": 1, "disagree": 0, "too_close_to_tell": 1}, "on_each_pair's_order": {"agree": 1, "disagree": 0}, "mean_difference": 0.005, "mean_absolute_difference_as_percent_of_the_mean_size": 11.1, "mean_absolute_difference_in_changes_between_members_as_percent_of_their_mean_size": 11.1}, "r²SCAN against HSE06": {"on_each_member's_sign": {"agree": 1, "disagree": 0, "too_close_to_tell": 1}, "on_each_pair's_order": {"agree": 1, "disagree": 0}, "mean_difference": 0.005, "mean_absolute_difference_as_percent_of_the_mean_size": 11.1, "mean_absolute_difference_in_changes_between_members_as_percent_of_their_mean_size": 11.1}, "PBEsol against HSE06": {"on_each_member's_sign": {"agree": 1, "disagree": 0, "too_close_to_tell": 1}, "on_each_pair's_order": {"agree": 1, "disagree": 0}, "mean_difference": 0.01, "mean_absolute_difference_as_percent_of_the_mean_size": 22.2, "mean_absolute_difference_in_changes_between_members_as_percent_of_their_mean_size": 22.2}}}]}